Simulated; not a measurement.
{"formula": "Sn3(P2O7)2", "space_group": "P2_1/c", "property": "effective masses", "method": {"name": "r²SCAN without spin–orbit coupling or phonons, as the bare bands' conductivity masses, averaged over each edge's carriers at 300 K", "program": "The DFT code and BoltzTraP2 26.3.1"}, "notes": ["A carrier's mass is the harmonic mean over directions.", "The distance to the next band is the least at one k-point, among the states within 0.1 eV of the edge.", "Coordinates of k are in the reciprocal axes of the conventional cell.", "The remaining notes are on the crystal's structure and ground state.", "The gap in r²SCAN is typically 20 to 30% too narrow, by our tests."], "caution": "Some of these results are doubtful; see the notes after them.", "structure": {"cell": {"a": 9.184, "b": 8.867, "c": 7.804, "beta": 106.95}, "sites": [["Sn", "2a", 0, 0, 0], ["Sn", "4e", 0.3033, 0.0706, 0.706], ["P", "4e", 0.1385, 0.6836, 0.8716], ["P", "4e", 0.3341, 0.0298, 0.2854], ["O", "4e", -0.0037, 0.1385, 0.7895], ["O", "4e", 0.1489, 0.5943, 1.0389], ["O", "4e", 0.1368, 0.6469, 0.4033], ["O", "4e", 0.194, 0.0988, 0.1461], ["O", "4e", 0.289, 0.6446, 0.8126], ["O", "4e", 0.362, 0.1115, 0.4619], ["O", "4e", 0.5318, 0.5289, 0.2881]], "relaxed_in": "r²SCAN", "starting_structure": "a calculated one from the Alexandria database"}, "values": {"electron_mass_mₑ": 3.1, "electron_masses_by_direction_mₑ": {"at 5° from a": 1.5, "along b": 5.3, "at 5° from the normal to the ab plane": 7.6}, "electron_density_of_states_mass_mₑ": 7.2, "effective_density_of_conduction_states_at_300_K_per_cm3": 4.8e+20, "conduction_bottom_at": "zone-boundary point k = (0.5, 0.5, −0.5)", "distance_to_the_next_conduction_band_eV": 0.0, "hole_mass_mₑ": 7.2, "hole_masses_by_direction_mₑ": {"at 5° from [10−1]": 5.1, "along b": 7.0, "at 4° from [101]": 13}, "hole_density_of_states_mass_mₑ": 7.7, "effective_density_of_valence_states_at_300_K_per_cm3": 5.4e+20, "valence_top_at": "near k = (0.54, 0, −0.19)", "distance_to_the_next_valence_band_eV": 0.0}, "ground_state": {"method": "r²SCAN", "program": "dft", "energy_above_hull_meV_per_atom": 34, "magnetic_order": "none"}, "notes_on_the_results": {"notes": ["Two bands meet at the conduction bottom, to within 5 meV.", "The remaining notes are on the crystal's structure and ground state.", "The crystal's relaxation moved far from the starting structure."], "on_the_method": {"known_error": "We have no test on bands as narrow as its electrons' and holes', whose masses depend strongly on the functional, and whose real carriers often hop as small polarons."}}, "run_times": {"this_property": ["r²SCAN single point with band energies, 7 runs (42 atoms, 16 k-points): from 14 s (bands at 32 k-points) to 3.1 min (bands at 320 k-points) on 16 vCPUs, summing to 6.2 min.", "BoltzTraP2, band interpolation and Boltzmann transport (42 atoms, 6 bands, 578 irreducible k-points): 16 s on 4 vCPUs (AMD EPYC).", "Together these used 1.7 vCPU-hours."]}}